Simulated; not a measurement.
{"formula": "Sr2CoMoO6", "space_group": "P-1", "property": "vacancy", "of": {"defect": "Sr vacancy", "charge": 0}, "method": {"name": "r²SCAN+U (U = 2.3 eV on Co and 2.7 eV on Mo) supercell, relaxed in a fixed cell", "program": "dft", "known_error": ""}, "notes": ["Only the neutral defect was calculated, though in a crystal with a gap a charged one may cost less.", "The remaining notes are on the crystal's structure and ground state.", "In our tests on oxides, the gap in r²SCAN with a U missed measured ones by 0.5 eV on average, and was about as often too wide as too narrow.", "r²SCAN+U can choose the wrong magnetic order, or give one to a crystal that really has none.", "With a U, an order of the d orbitals can distort a crystal far more than it really does."], "caution": "The crystal's structure or ground state is in some doubt; see the notes after the results.", "values": {"formation_energy_with_its_atom_put_in_its_element_eV": null, "element_as": null, "change_of_net_moment_muB": null}, "structure": {"cell": {"a": 5.573, "b": 5.582, "c": 5.591, "alpha": 119.51, "beta": 119.88, "gamma": 90.26}, "sites": [["Sr", "2i", 0.2522, 0.747, 0.4996], ["Co", "1a", 0, 0, 0], ["Mo", "1e", 0.5, 0.5, 0], ["O", "2i", 0.2219, 0.7017, 0.9925], ["O", "2i", 0.2752, 0.2067, 0.9616], ["O", "2i", 0.2832, 0.2809, 0.5206]], "relaxed_in": "r²SCAN+U (U = 2.3 eV on Co and 2.7 eV on Mo)", "starting_structure": "a calculated one from the Materials Project"}, "ground_state": {"method": "r²SCAN+U", "program": "dft", "energy_above_hull_meV_per_atom": 0, "magnetic_order": "antiferromagnetic"}, "notes_on_the_results": {"notes": ["Its energy isn't settled. Of the 30 atoms over 5.0 Å away, it moves 11 by more than the 0.5 Å that is allowed. The largest such move is O's 0.63 Å, so the supercell may be too small for it, or the crystal unstable. It changes how the orbitals are filled over 5.0 Å away, so the supercell has left the crystal's state. In a supercell of 80 atoms that repeats every 11.1 Å, the calculation gave 7.26 eV for the vacancy, against fcc Sr (space group Fm-3m, ferromagnetic in r²SCAN, unlike the real metal; the moments lower that metal by about 8 meV per Sr atom). The cell's net moment changed by 2.00 μB. A lone vacancy's energy in this crystal may be very different, so nothing here counts as a value. A learned potential (PET-OMat) gave DFT its first guess. Two further starting structures for DFT had a new bond between two of the vacancy's anions. Those gave no clearly lower form.", "The remaining notes are on the crystal's structure and ground state.", "The crystal's relaxation began in space group I4/m with 10 atoms in the primitive cell, and didn't keep that symmetry."]}, "run_times": {"this_property": ["The learned potential PET-OMat, relaxations of a supercell with a vacancy (79 atoms, 1 defect position): 2.6 min on 16 vCPUs (AMD EPYC).", "r²SCAN+U relaxation in a fixed cell, 16 runs (8 k-points, spin-polarised): from 3.6 min (79 atoms, 16 steps) to 21 min (79 atoms, 19 steps) on 16 vCPUs, summing to 3.4 h.", "r²SCAN+U single point, 4 runs (spin-polarised): from 19 s (20 atoms, 32 k-points) to 11 min (80 atoms, 3×3×3 k-mesh) on 16 vCPUs (Intel Xeon), summing to 16 min.", "Together these used 59 vCPU-hours.", "Its runs, timed or not, include those on the perfect crystal, but not any shared ones behind its element's energy."]}}